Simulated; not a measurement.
{"formula": "Cs2Cu3SnF12", "space_group": "P2_1/c", "property": "orbital make-up of the electronic states", "method": {"name": "r²SCAN+U (U = 3 eV on Cu), with Löwdin's projections of the states", "program": "our DFT code", "known_error": "In our tests on eleven compounds of Cr to Ni, VASP's U, which acts on other orbitals than our DFT code's, gave the d states 1 to 9 points more of the valence edge, in one made the lowest empty state another band's, and moved the d states' centre up by up to 0.4 eV and the anion's p down by up to 0.6 in the five where those were compared, while another choice of orbitals often changes a share by 10 to 60% of itself."}, "notes": ["Our DFT code projects the states on free atoms' orbitals, made orthogonal by Löwdin's method, and our own script averages over energy, so counts and shares are approximate.", "A shell's centre is the mean energy of the middle 80% of its filled states, over all its element's atoms, and its marks are the means around their 10% and 90% points. Its count includes its share of the bonds, so a formally empty shell has one too.", "What a shell has below the lowest energy that is counted, as in the 2s bands of N, O and F, is left out, so its count can be short.", "Energies are from the valence-band top, and states are counted down to −12 eV, or −17 for Cs 5p and Sn 5s. A shell may have gaps between its marks, so its centre is a mean and needn't be a level. Weight in a distant band can pull a mark far out, and the centre too.", "The U lowers the filled states of the shell that it acts on and raises the empty ones, so these figures depend on its size.", "The shares of the highest filled and the lowest empty state are means over any states that are degenerate with them. Those within 0.3 eV can differ, since a flatter band nearby can outweigh that state.", "The rest of the states lies in shells that aren't named, such as most elements' outer s, or in no orbital, as between the atoms. Most metals' empty p shells aren't projected on, so their neighbours' counts and shares take in part of that weight.", "The empty d shell of Cs isn't projected on, so the other atoms' shares take in part of that weight.", "These states are calculated without spin–orbit coupling, which would split Cs 5p and Sn 5p.", "The remaining notes are on the crystal's structure and ground state.", "A non-collinear magnetic order, of which none was calculated, may be lower.", "In our tests on five chlorides and bromides, the gap in r²SCAN with a U was up to 1.5 eV too narrow. We have tested no fluoride, whose gap may be several eV too narrow.", "r²SCAN+U can choose the wrong magnetic order, or give one to a crystal that really has none."], "caution": "The crystal's structure or ground state is in some doubt; see the notes after the results.", "structure": {"cell": {"a": 7.915, "b": 7.095, "c": 12.308, "beta": 121.62}, "sites": [["Cs", "4e", 0.3239, 0.002, 0.6092], ["Cu", "2a", 0, 0, 0], ["Cu", "4e", 0.0105, 0.2299, 0.257], ["Sn", "2b", 0.5, 0, 0], ["F", "4e", 0.026, 0.7101, 0.6052], ["F", "4e", 0.0529, 0.524, 0.815], ["F", "4e", 0.0836, 0.1757, 0.1355], ["F", "4e", 0.3325, 0.5421, 0.5729], ["F", "4e", 0.3299, 0.6655, 0.3536], ["F", "4e", 0.3481, 0.2258, 0.9054]], "relaxed_in": "r²SCAN+U (U = 3 eV on Cu)", "starting_structure": "a calculated one from the Materials Project"}, "values": {"filled_shells": {"Cs 5p": {"electrons_per_atom": 6.0, "centre_eV": -5.53, "lower_mark_eV": -5.7, "upper_mark_eV": -4.5}, "Cu 3d": {"electrons_per_atom": 9.1, "centre_eV": -2.42, "lower_mark_eV": -4.9, "upper_mark_eV": -0.5}, "Sn 5s": {"electrons_per_atom": 0.5, "centre_eV": -6.78, "lower_mark_eV": -6.8, "upper_mark_eV": -6.1}, "Sn 5p": {"electrons_per_atom": 0.7, "centre_eV": -4.4, "lower_mark_eV": -5.1, "upper_mark_eV": -2.8}, "F 2p": {"electrons_per_atom": 5.7, "centre_eV": -2.8, "lower_mark_eV": -5.0, "upper_mark_eV": -1.1}}, "shares_within_0.3_eV_of_the_valence_band_top_percent": {"Cu 3d": 59, "F 2p": 38, "the rest": 4}, "shares_within_0.3_eV_of_the_conduction_band_bottom_percent": {"Cu 3d": 80, "F 2p": 16, "the rest": 4}, "shares_of_the_highest_filled_state_percent": {"Cu 3d": 57, "F 2p": 39, "the rest": 3}, "shares_of_the_lowest_empty_state_percent": {"Cu 3d": 82, "F 2p": 14, "the rest": 5}}, "ground_state": {"method": "r²SCAN+U", "program": "our DFT code", "energy_above_hull_meV_per_atom": 0, "magnetic_order": "antiferromagnetic"}, "notes_on_the_results": {"notes": ["The highest energy at which Cs 5p holds most of the states is −5.30 eV, with no empty range between that and the next filled states.", "The remaining notes are on the crystal's structure and ground state.", "The electrons with a U may settle in several states, and this is the lowest that a search found in this cell."]}, "run_times": {"this_property": ["Our DFT code, r²SCAN+U single point with density of states (36 atoms, 48 k-points, 336-point k-mesh for the density of states, spin-polarised): 6.8 min on 16 vCPUs (AMD EPYC)."]}}